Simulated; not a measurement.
{"formula": "Nb2Mo3", "space_group": "I4/mmm", "property": "electric field gradients and quadrupole couplings", "method": {"name": "r²SCAN", "program": "dft", "known_error": "In our tests on 74 crystals, 83 quadrupole couplings of various elements lay typically 10% from the measured ones, and within 25% four times in five, though small ones can be far off."}, "caution": "Some of these results are doubtful; see the notes after them.", "values": {"sites": null}, "structure": {"cell": {"a": 3.199, "c": 16.093}, "sites": [["Nb", "4e", 0, 0, 0.4006], ["Mo", "2a", 0, 0, 0], ["Mo", "4e", 0, 0, 0.2033]], "relaxed_in": "r²SCAN", "starting_structure": "a guess, made by putting other elements into another crystal's structure, and relaxing or resizing it with learned potentials"}, "ground_state": {"method": "r²SCAN", "program": "dft", "energy_above_hull_meV_per_atom": 0, "magnetic_order": "none"}, "notes_on_the_results": {"notes": ["The gradients are for atoms at rest. Vzz is the tensor's principal value of largest size, in 10²¹ V/m², and η its asymmetry. C_Q is the size of eQVzz/h, for ⁹³Nb, which has spin 9/2 and Q = −320 mb (Stone, IAEA, INDC(NDS)-0833, 2021). A site's number counts its element's sites in the structure's order. None is given as a value, since a gradient at Nb didn't settle.", "The gradient at Nb didn't settle, since its Vzz of about −0.02 changes by 0.07 on a coarser mesh of k-points.", "Vzz at other sites: Mo1 +1.46, Mo2 −0.75.", "At another element's site that isn't called unsure, a coarser mesh of k-points may change the gradient by up to a quarter, or by 0.04 × 10²¹ V/m² where it is small.", "The remaining notes are on the crystal's structure and ground state.", "Learned potentials relaxed some other structures of this formula and put them higher, and DFT didn't calculate them, so one may still be lower."]}, "run_times": {"this_property": ["r²SCAN single point with electric field gradients (5 atoms, 5,400 k-points): 8 s on 16 vCPUs (AMD EPYC).", "r²SCAN single point with electric field gradients (5 atoms, 2,304 k-points): 9 s on 4 vCPUs (AMD EPYC).", "Together these used 2.7 vCPU-minutes."]}}